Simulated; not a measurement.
{"material": "amorphous SiO₂/largely crystalline HfO₂ with an oxide layer of 50% In and 50% Nb, at 10.9×10¹⁴ cations/cm²", "family": "thinner and thicker dipole layers between amorphous silica and largely crystalline hafnia", "design": {"dopant": "Nb", "codopant": "In", "share": 50, "cations": 12}, "added_cations_1e14_per_cm2": {"In": 5.44, "Nb": 5.44}, "method": "Learned potentials made this structure. NEP89 quenched the two films, and PET-MAD relaxed them, and then, with every mass set to 25 u, melted the middle of the stack at 5000 K, held it at 3200 K for 4.5 ps, cooled it to 1400 K in 9 ps and then to 100 K, and relaxed it. r²SCAN in our DFT code at 500 eV (PAW, Γ point, dipole correction) then relaxed it for up to 12 steps, towards 0.12 eV/Å. Atoms tagged 0 stayed where the potentials put them, and those tagged 2 moved as one body. The undoped stacks' and crystalline oxides' values were calculated beforehand in our DFT code, with the same PAW files. A threshold shift is the vacuum step of a blank, which is the same stack with a layer of HfO₂, less this stack's. The blank's layer has as many cations as this one. What HSE06 adds to the blank is taken from a blank with eight. No cell was tested for whether bonds still join the silica to the hafnia.", "check_against_measurements": {"summary": "At these doses this method failed its check, on La, Al and Y. With 4 cations their shifts from the blank were 0.165 V off (root mean square), where predicting no shift gives 0.166, and with 12 they were 0.37 V off, against 0.29. From the stack with no layer, which wasn't the check's zero, they were 0.05 and 0.20 V off. At both doses the three came out in the measured order, and differences between them were 0.04 and 0.31 V off, against 0.26 and 0.47 for predicting none. The measured values were interpolated or scaled from other doses. The other elements, and the gap, thickness and energy, are unchecked.", "properties": {}}, "limits": "There is no silicon channel, gate metal or fixed charge, and the layer was put at the interface by hand. The potentials have no explicit long-range electrostatics. PET-MAD's energies favour large dipoles more than r²SCAN's do, so it probably exaggerates differences between layers. The slab's free faces can set its gap. The melt's height is fixed by an assumed volume for each oxide, which the added thickness mostly repeats.", "zero_of_the_shifts": "The blank only adds HfO₂ to HfO₂, which should shift nothing, yet its vacuum step lies 0.41 ± 0.05 V from that of the stack with no layer, for an unknown cause. So the zero of these shifts is unsure by about that much, and those from the blank were mostly more negative than the measured ones. This layer's mean shift is negative from the blank and positive from the stack with no layer, so the calculation doesn't show which way it moves a threshold.", "cells": 127, "threshold_shift_V": {"mean": -0.185, "standard_error": 0.071}, "added_thickness_angstrom": {"mean": 4.273, "standard_error": 0.021}, "slab_gap_r2SCAN_plus_HSE06_opening_eV": {"mean": 4.0, "standard_error": 0.05}, "energy_per_cation_from_crystalline_oxide_eV": {"mean": 0.191, "standard_error": 0.018}, "single_cells_shifts_V": [0.18, 0.96, -0.77, 1.87, -0.0, -0.48, -0.23, -0.85, -0.74, 0.76, -0.14, -0.28, -0.84, 1.08, -1.0, 0.25, 0.1, -0.76, -0.3, 0.31, -0.39, 0.12, -0.23, -0.93, -0.96, -0.96, -0.75, -2.15, -0.47, -0.93, 0.4, -0.18, -0.05, 0.83, 0.29, -0.65, 0.31, 0.44, -0.62, 0.96, 0.05, 0.03, -0.15, 0.35, -1.48, 0.86, 0.22, 1.16, -0.2, 0.13, 0.35, -2.07, 0.48, -0.76, -0.73, 0.26, 0.05, -0.44, 0.88, -0.65, 0.05, -0.58, -0.79, -0.67, -1.2, -0.63, -0.39, 0.53, -0.77, 0.62, -0.94, -1.35, 0.56, -0.56, -0.15, -0.35, -1.34, -1.25, 0.32, 0.82, 1.56, 0.53, -1.0, -0.88, 0.32, 0.78, -2.19, 0.91, -0.4, -0.43, 0.35, -0.13, 0.88, -0.93, -1.73, -1.91, 0.34, 0.2, -0.82, 0.22, -0.8, 0.02, -1.26, -0.67, -1.15, 0.82, 0.68, -0.56, 0.78, -0.67, -0.79, 0.92, 0.58, 0.25, -0.7, -0.55, 0.59, -0.66, -0.28, -0.24, 1.49, 0.74, 0.69, 1.04, -0.73, -0.88, -1.32], "report": "Means over 127 cells, each ± its standard error. Learned potentials melted, quenched and relaxed them, and r²SCAN relaxed their middles further.\nLeft out: 1 because the gap was under 0.2 eV.\nThreshold shift from the blank: −0.18 ± 0.07 V. Single cells scatter by 0.80 V, with quartiles of −0.76, −0.23 and +0.35 V.\nThat is a dipole of −0.05 ± 0.02 D for each added cation, counted positive where the hafnia's side is positive.\nFrom the stack with no layer, the shift would be +0.23 ± 0.08 V. At this dose that zero came nearer the measurements, on the three elements that were compared. The two zeros give opposite signs here.\nFormal ionic charges on the same atoms, with no electronic screening, would give −0.48 ± 0.36 V from the blank.\nIn 4 of the cells, HSE06 at fixed atoms moves the shift by −0.02 ± 0.02 V. That isn't included.\nNo measured shift was compared for In.\nNo measured shift was compared for Nb.\nIn: effective coordination number 4.8, with In–O bonds of 2.12 Å. Of its oxygens, 31% also bind Si and 44% Hf. Its depths have a standard deviation of 2.4 Å.\nNb: effective coordination number 4.6, with Nb–O bonds of 1.92 Å. Of its oxygens, 19% also bind Si and 47% Hf. Its depths have a standard deviation of 1.9 Å.\nAgainst the stack with no layer, Si–O–Si bridges change by −1.8 ± 0.2 a cell, and oxygens on just one Si by +3.7 ± 0.4. Against the blank, whose HfO₂ itself opens about two bridges, they change by +0.6 ± 0.2 and −1.1 ± 0.4.\nThickness added to the stack with no layer: +4.27 ± 0.02 Å. The melt was held 4.27 Å taller, by an assumed 39.2 Å³ for each added cation with its oxygen, so this thickness mostly repeats an input.\nGap of the whole slab: 4.00 ± 0.05 eV, against 5.10 in the blank. It is r²SCAN's mean of 2.93 eV, plus the 1.07 eV that HSE06 adds in 4 of the cells.\nIn r²SCAN the highest filled state lies 95% on O, with 33% in the two unmelted outer layers. In r²SCAN the lowest empty state lies 42% on Nb, 39% on O, 15% on In, with 1% in the two unmelted outer layers. A state's shares are as our DFT code divides it among the atoms, and another division would give other shares.\nEnergy to take in a cation from In₂O₃ (space group 206, relaxed in r²SCAN in VASP) and Nb₂O₅ (space group 15, relaxed in r²SCAN in VASP): +0.19 ± 0.02 eV. It includes what the fast quench leaves in the glass.\nThe blank's layer has as many cations as this one. What HSE06 adds to the blank is taken from a blank with eight. No cell was tested for whether bonds still join the silica to the hafnia.\nr²SCAN's root mean square force on the melted atoms was 0.18 eV/Å before it relaxed them. The largest force left in a cell has a median of 0.11 eV/Å, and is at most 1.43.", "run_times": ["melt and quench of 2 cells with the learned potential PET-MAD, 64 runs (180 atoms): 2,372 to 5,645 s each on 4 vCPUs (AMD EPYC, Intel Xeon).", "r²SCAN relaxation in our DFT code, 128 runs (180 atoms): 135 to 1,018 s each on 16 vCPUs (AMD EPYC, Intel Xeon).", "HSE06 single point in our DFT code, 4 runs (180 atoms): 771 to 895 s each on 16 vCPUs (AMD EPYC)."]}